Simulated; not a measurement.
{"series": "Capture at the levels of Cu_Sn in rutile SnO₂", "what_changes": "the charge", "about": "These values are gathered from the members' own records, and the series may have further members that aren't given here. A pair of members is compared in the methods that have both. The methods disagree on it if two put it in opposite orders, each by more than any stated margin, and it's otherwise too close to tell if one is within that margin. Signs are counted likewise. A percentage is null where the mean size is within the margin. Agreement between methods doesn't show that they're right.", "quantities": [{"quantity": "the level above the valence band, in eV", "methods_and_checks": ["DFT, in supercells of 120 to 224 sites, with the screened hybrid HSE06, r²SCAN with 1/ε∞ of exact exchange (DD-r²SCAN), the middle-range hybrid HISS and plain r²SCAN. Each has its own band edges and its own curves, along the line between the two charges' minima. A small v is a vacancy. HSE06's levels passed their lab check, missing 55 measured ones, mostly in Si, Ge and GaN, by 0.13 eV on average (10% of the gap), while HISS's and r²SCAN's failed it. HSE06's differences within a host missed by 0.14 eV, nearly their own mean size, its only three in oxides were about 0.4 eV too shallow, and no gate oxide or silicon nitride was checked."], "members": [{"member": "(+1/0)", "note": "Its own record has further notes.", "HSE06": 0.42, "DD-r²SCAN": 1.08, "HISS": 1.08}, {"member": "(0/-1)", "note": "Its own record has further notes.", "HSE06": 0.76, "DD-r²SCAN": 1.43, "HISS": 1.44, "r²SCAN": 0.19}, {"member": "(-1/-2)", "note": "It's outside the gap in r²SCAN.", "HSE06": 2.39, "DD-r²SCAN": 2.91, "HISS": 2.61, "r²SCAN": 2.15}], "agreement": {"margin": 0.03, "all methods": {"on_each_member's_sign": {"agree": 3, "disagree": 0}, "on_each_pair's_order": {"agree": 3, "disagree": 0}}, "DD-r²SCAN against HSE06": {"on_each_member's_sign": {"agree": 3, "disagree": 0}, "on_each_pair's_order": {"agree": 3, "disagree": 0}, "mean_difference": 0.617, "mean_absolute_difference_as_percent_of_the_mean_size": 51.8, "mean_absolute_difference_in_changes_between_members_as_percent_of_their_mean_size": 7.6}, "HISS against HSE06": {"on_each_member's_sign": {"agree": 3, "disagree": 0}, "on_each_pair's_order": {"agree": 3, "disagree": 0}, "mean_difference": 0.52, "mean_absolute_difference_as_percent_of_the_mean_size": 43.7, "mean_absolute_difference_in_changes_between_members_as_percent_of_their_mean_size": 23.4}, "r²SCAN against HSE06": {"on_each_member's_sign": {"disagree": 0}, "on_each_pair's_order": {"disagree": 0}, "mean_difference": -0.405, "mean_absolute_difference_as_percent_of_the_mean_size": 25.7, "mean_absolute_difference_in_changes_between_members_as_percent_of_their_mean_size": 20.2}}}, {"quantity": "the mean of the two charges' relaxation energies, in eV", "methods_and_checks": ["DFT, in supercells of 120 to 224 sites, with the screened hybrid HSE06, r²SCAN with 1/ε∞ of exact exchange (DD-r²SCAN), the middle-range hybrid HISS and plain r²SCAN. Each has its own band edges and its own curves, along the line between the two charges' minima. A small v is a vacancy. These missed their lab check: 20 in HSE06, mostly in GaN, were too large by 0.17 eV on average (53% of their mean), as an offset and not a factor, though changes within a host were good to 28%."], "members": [{"member": "(+1/0)", "note": "Its own record has further notes. HSE06's rests on an extended curve.", "HSE06": 1.01, "DD-r²SCAN": 1.14, "HISS": 1.18}, {"member": "(0/-1)", "note": "Its own record has further notes. HSE06's and r²SCAN's rest on an extended curve.", "DD-r²SCAN": 1.16, "HISS": 1.24, "r²SCAN": 0.35}, {"member": "(-1/-2)", "note": "r²SCAN's rests on an extended curve.", "DD-r²SCAN": 0.92, "HISS": 0.95, "r²SCAN": 0.71}]}, {"quantity": "the classical barrier to capturing an electron, in eV, where the level is in the gap and the curves give one under 2.5", "methods_and_checks": ["DFT, in supercells of 120 to 224 sites, with the screened hybrid HSE06, r²SCAN with 1/ε∞ of exact exchange (DD-r²SCAN), the middle-range hybrid HISS and plain r²SCAN. Each has its own band edges and its own curves, along the line between the two charges' minima. A small v is a vacancy. These missed their lab check: half of 16 in HSE06 were 0.12 to 2.3 eV where the measured activation energy is under 0.09, so a high one doesn't show that the real capture is slow."], "members": [{"member": "(+1/0)", "note": "Its own record has further notes. HSE06's, DD-r²SCAN's and HISS's rest on an extended curve."}, {"member": "(0/-1)", "note": "Its own record has further notes. HISS's rests on an extended curve."}, {"member": "(-1/-2)", "HSE06": 0.04, "DD-r²SCAN": 0.0, "HISS": 0.05}]}, {"quantity": "the classical barrier to capturing a hole, in eV, where the level is in the gap and the curves give one under 2.5", "methods_and_checks": ["DFT, in supercells of 120 to 224 sites, with the screened hybrid HSE06, r²SCAN with 1/ε∞ of exact exchange (DD-r²SCAN), the middle-range hybrid HISS and plain r²SCAN. Each has its own band edges and its own curves, along the line between the two charges' minima. A small v is a vacancy. These missed their lab check: half of 16 in HSE06 were 0.12 to 2.3 eV where the measured activation energy is under 0.09, so a high one doesn't show that the real capture is slow."], "members": [{"member": "(+1/0)", "note": "Its own record has further notes.", "HSE06": 0.09, "DD-r²SCAN": 0.0, "HISS": 0.0}, {"member": "(0/-1)", "note": "Its own record has further notes. HSE06's, DD-r²SCAN's, HISS's and r²SCAN's rest on an extended curve.", "HSE06": 0.01, "DD-r²SCAN": 0.02, "HISS": 0.01, "r²SCAN": 0.01}, {"member": "(-1/-2)"}]}]}